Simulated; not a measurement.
{"material": "amorphous Si₆₁Ca₂₀Al₁₀Na₉ oxide", "family": "silicate glasses and oxynitrides", "design": {"base": "Si", "second": "Na", "second_percent": 9, "third": "Ca", "third_percent": 20, "fourth": "Al", "fourth_percent": 10, "nitrogen": 0}, "nominal_atomic_percent": {"Al": 3.82, "Ca": 7.65, "Na": 3.44, "O": 61.76, "Si": 23.33}, "method": "One cell of this glass, which learned potentials quenched from the melt and DFT then relaxed. One cell's values scatter about the glass's. Springs kept the hot anions from pairing. So fast a quench leaves more disorder than a real glass has, and the composition may really crystallise or unmix. VASP then calculated the cells in r²SCAN+rVV10 at one k-point, without spin. A cell counts as relaxed if no force is over 0.15 eV/Å. A learned potential proposes how the ions follow a strain or a field, and directions in which it slides are pinned. That can leave one cell's modulus a fifth too high. The moduli are Voigt's averages, an upper bound. Neighbours are counted within 1.32 times the cation's usual distance to its three nearest anions, and their means are over the cations. The mean bond length averages each kind of bond's median. The formation energy is from the elements' crystals and molecules, whose runs had their own cutoff and k-meshes, with no correction. The electrons' responses are plain r²SCAN's. The spectrum is of independent electrons on a finer mesh, with the empty bands raised by HSE06's shift. Tauc's line is fitted where α is 30,000 to 200,000 per cm, and no gap is given where it ends well below the cells' lowest transitions. The index is at 633 nm, from ε∞ in a finite field, with that spectrum's dispersion.", "check_against_measurements": {"summary": "Against measurements on dense films and bulk glasses of oxides and oxynitrides, this method's mean error, and its root-mean-square error in a change, were: density 1% low and 5% (45 cases); Young's modulus 18% low and 21% (29 cases); index 1% high and 3% (34 cases); dielectric constant κ 3% low and 37% (76 cases); Tauc gap 13% low and 23% (31 cases, and 1 with no value). Over amorphous materials of all sorts, they were 1% high and 2% for 50 bond lengths, and 1% high and 13% for 53 coordination numbers. No formation energy or thermal conductivity was compared.", "properties": {"density": {"bar": "met", "least_change_taken_as_resolved": "12%"}, "Young's modulus": {"bar": "missed, with an error in a change of 21% (23% among films), against a bar of 11% and 64% for predicting no change", "least_change_taken_as_resolved": "26%"}, "refractive index": {"bar": "missed, with an error in a change of 4.1% among films, against a bar of 3.5% and 19% for predicting no change", "least_change_taken_as_resolved": "7%"}, "dielectric constant κ": {"bar": "missed, with an error in a change of 37% (45% among films), against a bar of 15% and 90% for predicting no change", "least_change_taken_as_resolved": "57%"}, "Tauc gap": {"bar": "missed, with an error in a change of 23%, against a bar of 9% and 39% for predicting no change", "least_change_taken_as_resolved": "26%"}, "mean bond length": {"bar": "missed, with an error in a change of 2.7% among films, against a bar of 2% and 22% for predicting no change", "least_change_taken_as_resolved": "4%"}, "mean coordination number": {"bar": "missed, with an error in a change of 13% (15% among films), against a bar of 10% and 69% for predicting no change", "least_change_taken_as_resolved": "17%"}}}, "atoms_in_the_cell": {"Al": 4, "Ca": 8, "Na": 4, "O": 64, "Si": 24}, "density_g_per_cm3": 2.647, "youngs_modulus_gpa": 71.011, "mean_coordination": 4.575, "mean_bond_length_angstrom": 1.943, "formation_energy_ev_per_atom": -3.053, "static_dielectric_constant": 6.928, "refractive_index": 1.57, "tauc_gap_ev": 6.484, "bulk_modulus_gpa": 47.461, "shear_modulus_gpa": 28.39, "electronic_dielectric_constant": 2.431, "hse06_gap_between_levels_at_gamma_ev": 5.986, "failures": [], "structure_from_the_learned_potential": {"cubic_cell_side_angstrom": 11.192, "positions_angstrom": {"Al": [[0.047, 7.681, 10.392], [4.14, 1.733, 5.571], [2.464, 7.75, 5.853], [2.517, 10.861, 8.726]], "Ca": [[10.168, 7.035, 7.197], [2.144, 5.276, 0.071], [4.33, 0.266, 0.542], [2.499, 8.801, 1.676], [2.226, 4.622, 7.875], [8.158, 1.86, 9.559], [7.592, 2.501, 5.402], [8.288, 6.852, 3.158]], "Na": [[2.155, 0.19, 3.536], [0.203, 1.863, 9.398], [1.376, 4.06, 4.799], [5.161, 7.13, 0.662]], "O": [[4.812, 9.596, 1.721], [1.379, 5.335, 2.813], [5.241, 2.956, 4.888], [3.387, 4.451, 6.003], [9.921, 3.624, 8.466], [2.39, 1.897, 5.178], [4.424, 0.168, 4.848], [5.536, 2.481, 9.737], [8.015, 7.141, 5.357], [9.575, 0.246, 9.236], [6.849, 6.886, 9.936], [2.182, 11.007, 1.152], [0.234, 6.608, 0.784], [2.836, 9.2, 8.833], [2.845, 6.936, 4.359], [10.146, 9.464, 4.527], [5.305, 8.936, 4.269], [0.656, 2.581, 7.046], [7.391, 1.443, 3.292], [10.901, 0.646, 0.535], [3.427, 4.153, 9.841], [3.441, 9.164, 6.041], [8.232, 5.633, 0.727], [2.56, 6.923, 7.423], [5.913, 10.092, 6.58], [8.632, 0.179, 5.11], [5.782, 9.095, 9.06], [1.955, 0.31, 7.236], [7.647, 3.589, 1.848], [3.958, 4.767, 3.461], [7.33, 2.76, 7.597], [4.552, 1.762, 7.261], [1.708, 7.093, 9.899], [0.11, 5.085, 6.754], [5.612, 1.797, 1.328], [8.225, 1.314, 0.759], [5.57, 4.666, 8.379], [5.721, 4.848, 11.038], [3.255, 6.635, 1.666], [9.61, 3.215, 5.741], [0.143, 0.597, 5.261], [3.959, 0.437, 9.433], [0.554, 9.177, 0.22], [6.467, 0.377, 8.669], [4.278, 7.065, 9.427], [10.764, 7.32, 3.303], [9.801, 3.875, 11.041], [10.005, 2.723, 1.988], [10.289, 10.217, 7.013], [9.568, 0.142, 2.672], [1.416, 9.277, 3.49], [0.849, 4.181, 9.793], [9.913, 5.15, 2.443], [0.683, 7.922, 5.685], [7.775, 4.416, 9.592], [8.109, 9.546, 8.07], [10.389, 8.713, 9.102], [6.042, 7.217, 7.305], [5.867, 5.483, 5.26], [10.292, 6.194, 9.528], [7.795, 5.342, 7.1], [1.294, 0.063, 9.87], [7.275, 10.029, 3.021], [6.519, 7.664, 2.288]], "Si": [[10.116, 10.739, 5.522], [2.951, 5.985, 3.099], [6.588, 10.058, 8.033], [5.755, 7.489, 8.873], [2.815, 7.637, 8.855], [9.635, 10.033, 8.51], [7.132, 4.246, 8.083], [9.158, 4.12, 1.364], [7.216, 5.482, 10.702], [4.73, 9.887, 5.447], [4.984, 4.038, 9.795], [0.254, 8.524, 4.233], [1.286, 1.306, 6.215], [5.086, 1.305, 8.672], [7.073, 2.067, 1.775], [9.751, 1.225, 1.473], [4.59, 4.462, 4.97], [8.191, 0.032, 3.517], [10.502, 4.597, 9.726], [6.89, 6.381, 6.172], [5.929, 9.058, 2.774], [10.55, 3.666, 6.912], [0.02, 6.121, 2.288], [0.911, 10.768, 0.154]]}}, "structure_relaxed_by_dft": {"cubic_cell_side_angstrom": 11.165, "positions_angstrom": {"Al": [[0.04, 7.651, 10.372], [4.132, 1.734, 5.54], [2.46, 7.719, 5.854], [2.506, 10.827, 8.693]], "Ca": [[10.141, 7.008, 7.182], [2.127, 5.241, 0.081], [4.324, 0.253, 0.531], [2.488, 8.779, 1.671], [2.232, 4.588, 7.858], [8.131, 1.872, 9.538], [7.577, 2.513, 5.366], [8.276, 6.848, 3.136]], "Na": [[2.101, 0.219, 3.497], [0.188, 1.853, 9.372], [1.368, 4.065, 4.793], [5.137, 7.127, 0.634]], "O": [[4.789, 9.556, 1.717], [1.389, 5.31, 2.812], [5.243, 2.952, 4.868], [3.386, 4.45, 5.982], [9.889, 3.607, 8.44], [2.384, 1.908, 5.143], [4.413, 0.164, 4.83], [5.532, 2.48, 9.709], [8.013, 7.154, 5.336], [9.537, 0.249, 9.24], [6.855, 6.881, 9.915], [2.177, 10.976, 1.128], [0.22, 6.573, 0.784], [2.839, 9.171, 8.829], [2.84, 6.92, 4.352], [10.112, 9.434, 4.535], [5.278, 8.889, 4.269], [0.653, 2.567, 7.032], [7.345, 1.42, 3.279], [10.872, 0.644, 0.533], [3.421, 4.143, 9.824], [3.423, 9.138, 6.046], [8.232, 5.625, 0.739], [2.56, 6.888, 7.418], [5.896, 10.066, 6.562], [8.597, 0.179, 5.108], [5.782, 9.089, 9.058], [1.968, 0.307, 7.198], [7.624, 3.582, 1.857], [3.98, 4.765, 3.442], [7.318, 2.766, 7.557], [4.531, 1.782, 7.234], [1.705, 7.064, 9.893], [0.119, 5.075, 6.745], [5.572, 1.816, 1.311], [8.189, 1.311, 0.759], [5.566, 4.667, 8.359], [5.72, 4.846, 11.017], [3.24, 6.626, 1.651], [9.592, 3.213, 5.709], [0.14, 0.606, 5.227], [3.942, 0.44, 9.396], [0.533, 9.144, 0.225], [6.457, 0.391, 8.636], [4.281, 7.042, 9.419], [10.75, 7.297, 3.308], [9.778, 3.854, 11.019], [9.98, 2.707, 1.995], [10.288, 10.24, 7.013], [9.527, 0.123, 2.664], [1.41, 9.268, 3.487], [0.847, 4.159, 9.76], [9.893, 5.124, 2.465], [0.684, 7.9, 5.687], [7.767, 4.406, 9.571], [8.1, 9.525, 8.03], [10.367, 8.686, 9.077], [6.032, 7.22, 7.287], [5.872, 5.478, 5.251], [10.26, 6.177, 9.505], [7.799, 5.363, 7.095], [1.269, 0.045, 9.822], [7.251, 9.967, 3.021], [6.478, 7.602, 2.287]], "Si": [[10.087, 10.723, 5.512], [2.958, 5.973, 3.088], [6.579, 10.04, 8.01], [5.753, 7.482, 8.86], [2.814, 7.605, 8.849], [9.619, 10.016, 8.498], [7.129, 4.249, 8.057], [9.138, 4.108, 1.37], [7.217, 5.477, 10.683], [4.709, 9.856, 5.435], [4.981, 4.038, 9.777], [0.254, 8.505, 4.235], [1.287, 1.305, 6.184], [5.072, 1.311, 8.639], [7.035, 2.066, 1.771], [9.717, 1.212, 1.471], [4.597, 4.459, 4.956], [8.151, 0.011, 3.515], [10.47, 4.578, 9.702], [6.888, 6.392, 6.154], [5.9, 9.004, 2.772], [10.525, 3.657, 6.893], [0.023, 6.094, 2.295], [0.897, 10.735, 0.142]]}}, "run_times": ["melt and quench on the learned potential PET-MAD-S 1.6 (with VASP's single points, to correct its pressure), 6 runs (99 to 104 atoms): 6,769 to 11,620 s each on 4 vCPUs (AMD EPYC).", "r²SCAN+rVV10 relaxation in VASP, 6 runs (99 to 104 atoms): 581 to 1,749 s each on 16 vCPUs (AMD EPYC, Intel Xeon).", "r²SCAN response to a field in VASP, 4 runs (99 to 104 atoms): 875 to 2,484 s each on 16 vCPUs (AMD EPYC, Intel Xeon).", "r²SCAN+rVV10 force constants in VASP, 4 runs (99 to 104 atoms): 880 to 1,234 s each on 16 vCPUs (AMD EPYC, Intel Xeon).", "r²SCAN+rVV10 elastic constants in VASP, 6 runs (99 to 104 atoms): 1,283 to 2,035 s each on 16 vCPUs (AMD EPYC, Intel Xeon).", "HSE06 levels in VASP, 4 runs (99 to 104 atoms): 129 to 260 s each on 16 vCPUs (AMD EPYC, Intel Xeon).", "r²SCAN optical spectrum in VASP, 4 runs (99 to 104 atoms): 401 to 573 s each on 16 vCPUs (AMD EPYC, Intel Xeon)."]}